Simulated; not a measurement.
{"property": "capture of carriers at a defect's level", "host": "monoclinic HfO₂", "formula": "HfO2", "space_group": "P2_1/c", "defect": "Ca on a site of Hf next to Si on a site of Hf", "symbol": "Ca_Hf–Si_Hf", "level": "(-1/-2)", "method": "Every value is calculated by DFT, and not measured, in our plane-wave PAW DFT code. Each is under its method's name: the screened hybrid HSE06; DD-r²SCAN, which is r²SCAN with a share of 1/ε∞ = 0.22 of unscreened exact exchange; the middle-range hybrid HISS; or plain r²SCAN, whose gap is too narrow. The cell has 144 sites, on r²SCAN's lattice, with one mean-value k-point and smooth cutoffs centred on 510 eV (HSE06 and HISS) and 540 eV (DD-r²SCAN and r²SCAN). Each charge's start came from a search of many sites, shapes and spins in r²SCAN and HSE06, on an earlier build. HSE06 relaxed those starts. To find two states that a downhill path joins, one charge's structure is then given the other charge and relaxed. Each method relaxed both states at those spins, and followed each along the line through the minima, with closed shells kept unpolarised. Lower electronic states were searched for at both minima's structures, and not at the other points. The points take a looser SCF tolerance than the default, which moved a test's energy by under 0.2 meV. Where the carrier leaves its orbital on the defect, the difference of the two curves is extended as a straight line. Levels have Kumagai and Oba's correction (Phys. Rev. B 89, 195205), and count from that method's own band edges. The ions beyond the cell are added, as a second vibration that a point charge displaces, to the relaxation energies, Huang–Rhys factors, light, barriers and cross-sections. Cross-sections follow Alkauskas, Yan and Van de Walle (Phys. Rev. B 90, 075202), on each method's anharmonic curves. All take HSE06's electron–phonon coupling with the bands within 26 meV of the edge, uncorrected for the cell's charge, and a point charge's Sommerfeld factor at HSE06's harmonic mean mass. That analysis is by our own code. There is no spin–orbit coupling, dispersion term, vibrational entropy or narrowing of the gap by vibrations.", "lab_check": {"result": "This kind missed most of the marks that were set before it was compared with measurements. Only its levels passed. The figures are HSE06's, mostly for Si, Ge and GaN, and no gate oxide or silicon nitride was checked.", "levels": "Passed in HSE06 and DD-r²SCAN, and missed in the other two. 55 of 57 were found, and missed by 0.13 eV on average (10% of the gap), and by up to 0.67. DD-r²SCAN's missed by 0.13, HISS's by 0.18 and r²SCAN's by 0.28. Differences within a host missed by 0.14 eV, which is 90% of their mean size, though those over 0.2 eV had the right sign in 93% of pairs. The only three in oxides (Ga₂O₃ and ZnO) were all about 0.4 eV too shallow (34 to 71% of their depth). HSE06's gaps of GaN and AlN are 8% too narrow, and the other hybrids' 5 to 16% too wide. Oxides' gaps may be further off.", "relaxation_energies": "Missed. 20 were too large by 0.17 eV on average (53% of the measured mean), as an offset and not a factor, and the other hybrids' were larger still. In GaN about 0.07 eV of that comes from how the measured ones are defined. Changes within a host were good to 28%, and those over 0.1 eV had the right sign in 96% of pairs. Ten phonon energies were 37% too low, largely as they leave out the ions beyond the cell.", "light": "Missed. All 16 energies were too low, by 0.45 eV on average (17%; DD-r²SCAN's missed by 12% and HISS's by 11%) and by up to 1.3 in ZnO, though changes over 0.2 eV within a host all had the right sign. Ten widths in GaN were within 11% on average, but their order was unreliable.", "cross_sections": "Missed badly. 30 of 44 got a value. The 16 that release under three times their relaxation energy were off by a median factor of 10, and by up to 10⁵. The other 14 were off by a median factor of about 6,000, and by up to 10¹⁰ or more, nearly all too low, as were all 7 at attractive centres.", "barriers": "Missed. The cross-sections' own had a value for only 11, which missed by 0.02 eV on average, or as much as their size. Of the 16 classical barriers on the curves, 8 were under 0.1 eV, and the rest were 0.12 to 2.3 eV. So a high barrier or a small cross-section here doesn't show that the real capture is slow."}, "known_error": "A random sample, of 69 levels of 25 defects, was repeated in HSE06 in a cell about twice as large, at one k-point. In gaps over 2 eV the levels moved by 0.3% of the gap on average, the relaxation energies by 1.5% of their mean and the barriers by 5% of theirs. In narrower gaps those were 1.3%, 7% and 27%, the last mostly in a few cases. Cross-sections typically moved under twofold, but at worst by over 10⁵ (in Ge). By the later, fuller set of those repeats, about one in nine distances between the minima, and one in seven Huang–Rhys factors, moved by 10% or more. Searching 26 crossings in all coordinates changed their barriers by about 20% of their mean, and lowered 5 by over 0.1 eV. In a small cell, VASP's HSE06 repeated 172 sums of the two relaxation energies to 0.3% of their mean in the wider gaps, and to 0.5% in the narrower. In one more it ended in another electronic state, and was 55% higher. A barrier that rests on an extended curve is rough. Searching 61 defects again, with three times the random moves, found a lower state at 7 of their 183 stable charges (4%).", "definitions": "Q is the mass-weighted distance along the straight line from the higher charge's minimum (x = 0) to the lower's (x = 1). A charge's relaxation energy is its energy at the other's structure above its own minimum. Its phonon energy is from the cell's curvature along Q about that minimum, and its Huang–Rhys factor counts the phonons in its relaxation. A barrier on the curves is the least classical energy at which the two states meet, with the carrier at its band's edge. Tunnelling or a crossing off the line can make a real activation energy far lower, and a repulsive centre's field adds to it. Marcus's is (released − λ)²/4λ, for the mean relaxation energy λ, where the two are within twofold. A capture is inverted if it releases more than the final charge's relaxation energy. Light's energies are vertical ones, between the level and that band's edge. They're given where they lie in the gap and both charges keep the carrier on the defect, and don't show that it glows. A width is at half height, for a Gaussian. It takes one vibration along the line for all those in the cell, and so is narrower than they would give wherever soft and stiff ones both take part. A cross-section is for direct capture by many phonons alone, into one final structure, and is the coefficient over √(3kT/m), with the density-of-states mass. It leaves out capture through excited or hydrogen-like states, other vibrations, Auger capture and light, so a real one can be far larger. The carrier is taken to be in its band, though many oxides trap holes by themselves. A host's atom between the sites, with an empty site beside it, has sometimes just swung aside by about 1 Å, with its bonds whole. A small v is a vacancy.", "notes_with_values_in_HSE06_unless_they_name_another_method": ["In this host HSE06 traps a hole with no defect, about 0.11 eV from its band's edge. So a defect binds one only by as much as its level is deeper than that.", "Some of these results are doubtful; see the notes after them."], "band_gap_eV": {"HSE06": 5.72, "DD-r²SCAN": 6.58, "HISS": 6.58, "r²SCAN": 4.59}, "level_above_valence_band_eV": {"HSE06": 1.28, "DD-r²SCAN": 1.74, "HISS": 1.77, "r²SCAN": 0.59}, "distance_between_the_minima_u½Å": {"HSE06": 3.24, "DD-r²SCAN": 3.36, "HISS": 3.42, "r²SCAN": 3.06}, "longest_move_of_an_atom_Å": {"HSE06": 0.27, "DD-r²SCAN": 0.27, "HISS": 0.27, "r²SCAN": 0.25}, "part_of_each_relaxation_energy_from_ions_beyond_the_cell_eV": 0.28, "states": [{"charge": -1, "net_spin_μB": 1, "structure_in_HSE06": "One Ca lies on a 7-fold site of Hf, with 7 O at 2.17 to 2.59 Å. One Si lies 0.54 Å from a 7-fold site of Hf, with 4 O at 1.61 to 1.69 Å. Those two atoms are 3.08 Å apart.", "relaxation_is_a_rough_one_from_an_extended_curve_in": "HSE06, DD-r²SCAN and r²SCAN", "relaxation_energy_eV": {"HSE06": 1.34, "DD-r²SCAN": 1.43, "HISS": 1.51, "r²SCAN": 1.06}, "phonon_energy_meV": {"HSE06": 31, "DD-r²SCAN": 30, "HISS": 31, "r²SCAN": 29}, "Huang_Rhys_factor": {"HSE06": 37.0, "DD-r²SCAN": 41.0, "HISS": 44.0, "r²SCAN": 30.0}}, {"charge": -2, "net_spin_μB": 0, "structure_in_HSE06": "One Ca lies on a 7-fold site of Hf, with 7 O at 2.18 to 2.42 Å. One Si lies 0.56 Å from a 7-fold site of Hf, with 4 O at 1.61 to 1.71 Å. Those two atoms are 2.99 Å apart.", "relaxation_energy_eV": {"HSE06": 1.71, "DD-r²SCAN": 1.71, "HISS": 1.77, "r²SCAN": 1.49}, "phonon_energy_meV": {"HSE06": 33, "DD-r²SCAN": 32, "HISS": 33, "r²SCAN": 33}, "Huang_Rhys_factor": {"HSE06": 47.0, "DD-r²SCAN": 47.0, "HISS": 49.0, "r²SCAN": 41.0}}], "electron_capture": {"reaction": "Ca_Hf–Si_Hf(-1) + e⁻ → Ca_Hf–Si_Hf(-2)", "centre": "repulsive", "energy_released_eV": {"HSE06": 4.44, "DD-r²SCAN": 4.84, "HISS": 4.81, "r²SCAN": 4.0}, "Marcus's_barrier_eV": {"HSE06": 1.39, "DD-r²SCAN": 1.71, "HISS": 1.53, "r²SCAN": 1.45}, "emitted_light_eV": {"HSE06": 2.73, "DD-r²SCAN": 3.14, "HISS": 3.04, "r²SCAN": 2.51}, "its_width_at_0_K_eV": {"HSE06": 0.66, "DD-r²SCAN": 0.64, "HISS": 0.65, "r²SCAN": 0.63}, "absorbed_light_that_frees_the_carrier_eV": {"HISS": 6.32}, "direct_multiphonon_cross_section_at_300_K_cm²": {"HSE06": "under 1e-24", "DD-r²SCAN": "under 1e-24", "HISS": "under 1e-24", "r²SCAN": "under 1e-24"}, "in_HSE06": {"coupling_eV_per_u½Å": 0.022, "coupling_taken_at": "Ca_Hf–Si_Hf(-1)", "Sommerfeld_factor_at_300_K": 0.009}}, "hole_capture": {"reaction": "Ca_Hf–Si_Hf(-2) + h⁺ → Ca_Hf–Si_Hf(-1)", "centre": "attractive", "energy_released_eV": {"HSE06": 1.28, "DD-r²SCAN": 1.74, "HISS": 1.77, "r²SCAN": 0.59}, "barrier_rests_on_an_extended_curve_in": "HSE06, DD-r²SCAN, HISS and r²SCAN", "barrier_on_the_curves_eV": {"HSE06": 0.0, "DD-r²SCAN": 0.02, "HISS": 0.01, "r²SCAN": 0.06}, "Marcus's_barrier_eV": {"HSE06": 0.01, "DD-r²SCAN": 0.0, "HISS": 0.0, "r²SCAN": 0.09}, "emitted_light_eV": {"HISS": 0.26}, "absorbed_light_that_frees_the_carrier_eV": {"HSE06": 2.99, "DD-r²SCAN": 3.44, "HISS": 3.53, "r²SCAN": 2.08}, "doubts_on_the_cross_section": "A value over 1.4e-14 cm² passes what s-wave scattering allows at 300 K, so it only shows that the capture is very fast.", "direct_multiphonon_cross_section_at_300_K_cm²": {"HSE06": 5.8e-13, "DD-r²SCAN": 4e-13, "HISS": 4.8e-13, "r²SCAN": 6.6e-14}, "its_range_among_the_hybrids_in_decades": 0.2, "in_HSE06": {"coupling_eV_per_u½Å": 0.023, "coupling_taken_at": "Ca_Hf–Si_Hf(-1)", "Sommerfeld_factor_at_300_K": 30.0, "coefficient_at_300_K_cm³_per_s": 3.8e-06, "cross_section_cm²": {"150 K": 1.3e-12, "450 K": 3.3e-13}, "its_activation_energy_near_300_K_eV": -0.03}}, "agreement_between_methods": {"the_level_lies": {"in the gap's lower half": "HSE06, DD-r²SCAN, HISS and r²SCAN"}, "the_lower_barrier_on_the_curves_is": {"the hole's": "HSE06, DD-r²SCAN, HISS and r²SCAN"}, "the_electron's_capture_is": {"inverted": "HSE06, DD-r²SCAN, HISS and r²SCAN"}, "the_hole's_capture_is": {"not inverted": "HSE06 and r²SCAN", "inverted": "DD-r²SCAN and HISS"}, "range_of_λ_among_the_hybrids_as_percent_of_its_mean": 7}, "atoms_in_HSE06": {"orbital_that_takes_the_carrier": "By Löwdin's projections at x = 0.5 and one k-point, which can make like atoms differ, it has 56% on O11 (mostly p) and 25% on O4 (mostly p), and 7% on the half of the atoms that is furthest from the defect.", "bonds_and_near_distances_that_change_most_Å_from_-1_to_-2": ["O4–O11 2.12 → 2.47", "O4–Ca1 2.589 → 2.344", "O15–Hf1 2.162 → 2.293", "Hf2–O11 2.156 → 2.025", "Hf1–O11 2.254 → 2.152", "Hf2–O13 2.106 → 2.184", "O12–Hf3 2.238 → 2.310"], "columns": "atom | place at x = 0, in Å from the defect's middle | move to x = 1, in Å | moments at x = 0 and 1, in μB | Bader charges likewise", "nearest_atoms": ["O1 | -0.28 0.85 0.84 | -0.07 0.01 0.05 | 0.01 0.00 | -1.55 -1.55", "O2 | 0.25 -1.49 1.87 | 0.02 -0.02 -0.02 | 0.00 0.00 | -1.55 -1.55", "O3 | 1.96 0.85 2.15 | -0.01 -0.04 -0.06 | 0.00 0.00 | -1.57 -1.57", "O4 | 1.29 -0.81 -0.29 | -0.24 0.04 -0.11 | 0.30 0.00 | -1.35 -1.55", "O5 | 0.23 1.79 -1.97 | -0.02 0.03 0.01 | 0.00 0.00 | -1.36 -1.36", "O6 | -1.78 -1.37 -2.66 | 0.00 0.00 0.00 | 0.00 0.00 | -1.40 -1.40", "O7 | -2.17 -1.42 0.07 | -0.02 0.00 0.00 | 0.00 0.00 | -1.40 -1.40", "O8 | -2.67 1.39 -0.11 | -0.03 0.01 0.00 | 0.00 0.00 | -1.41 -1.41", "O9 | -2.22 1.31 -2.88 | -0.01 0.01 -0.01 | 0.00 0.00 | -1.41 -1.41", "O10 | 2.69 -1.48 2.80 | 0.03 -0.01 0.01 | 0.00 0.00 | -1.37 -1.37", "O11 | 3.31 -1.43 -0.08 | 0.08 -0.09 -0.04 | 0.61 0.00 | -0.97 -1.36", "Hf1 | 1.94 -2.40 -1.58 | 0.00 0.09 0.09 | 0.00 0.00 | 2.77 2.77", "Hf2 | 3.65 -2.84 1.51 | 0.01 0.06 -0.07 | 0.01 0.00 | 2.77 2.76", "O12 | 2.99 1.28 -2.88 | -0.01 -0.01 0.01 | 0.00 0.00 | -1.40 -1.41", "O13 | 4.46 -3.55 3.32 | 0.01 0.01 0.00 | 0.00 0.00 | -1.36 -1.36", "O14 | 5.82 -0.86 -0.90 | 0.09 0.05 -0.03 | 0.03 0.00 | -1.35 -1.36", "O15 | 2.93 -3.90 -2.78 | 0.02 -0.01 0.00 | 0.00 0.00 | -1.41 -1.42"]}, "curves_in_HSE06": {"columns": "x | Q in u½Å | the cell's energy in eV above its own minimum, of Ca_Hf–Si_Hf(-1) | of Ca_Hf–Si_Hf(-2). Brackets mark a point that the curve leaves out, as one charge's electrons are changing their state there or before it, and a dash one that wasn't obtained.", "points": ["-1.31 | -4.24 | 2.628 | (7.990)", "-0.99 | -3.21 | 1.425 | 6.042", "-0.67 | -2.18 | 0.620 | 4.185", "-0.35 | -1.12 | 0.156 | 2.648", "0.00 | 0.00 | 0.000 | 1.430", "0.25 | 0.81 | 0.074 | 0.794", "0.50 | 1.62 | 0.285 | 0.350", "0.75 | 2.43 | 0.608 | 0.087", "1.00 | 3.24 | (0.915) | 0.000", "1.32 | 4.27 | (1.082) | 0.139", "1.66 | 5.38 | (1.538) | 0.602", "2.00 | 6.50 | – | 1.406", "2.36 | 7.65 | – | 2.610"]}, "host_crystal": {"primitive_cell_Å": ["5.1136 0.0000 -0.0068", "0.0000 5.1816 0.0000", "-0.8647 0.0000 5.2237"], "supercell_matrix": [[-1, 2, -1], [1, 2, 1], [2, -1, -1]], "nearest_image_Å": 12.4, "means_over_directions_in_r²SCAN": {"optical_permittivity": 4.55, "static_permittivity": 17.6, "mean_longitudinal_optical_phonon_meV": 83}, "masses_of_one_band_and_valley_in_HSE06": {"electron": {"density_of_states": 1.6, "harmonic_mean": 1.3}, "hole": {"density_of_states": 3.1, "harmonic_mean": 2.7}}}, "notes_on_the_results": {"notes_with_values_in_HSE06_unless_they_name_another_method": ["This Ca_Hf–Si_Hf(-1) lies 0.09 eV above the lowest that was found at that charge, and so is metastable. The level between the two charges' lowest states is at 1.37 eV from the valence band's edge.", "Ca_Hf–Si_Hf(-1) is never the lowest charge (a negative U), by at least 0.22 eV: 0 and -2 are equal at 1.58 eV from the valence band's edge."]}, "run_times": ["HSE06 relaxation and search for lower electronic states in our DFT code, 4 runs (144 atoms): 30 to 49 s each on one H100.", "HSE06 in our DFT code: both charges' relaxations, the points of both curves, and the searches for lower electronic states (144 atoms): 234 s on one H100.", "HSE06 relaxation of the perfect supercell, and band edges in the primitive cell, in our DFT code (144 atoms): 19 s on one H200.", "HSE06 electron–phonon couplings with the band edges in our DFT code (144 atoms): 110 s on one H100.", "DD-r²SCAN in our DFT code: both charges' relaxations, the points of both curves, and the searches for lower electronic states (144 atoms): 293 s on one H100.", "DD-r²SCAN relaxation of the perfect supercell, and band edges in the primitive cell, in our DFT code (144 atoms): 17 s on one H200.", "HISS in our DFT code: both charges' relaxations, the points of both curves, and the searches for lower electronic states (144 atoms): 306 s on one H100.", "HISS relaxation of the perfect supercell, and band edges in the primitive cell, in our DFT code (144 atoms): 49 s on one H200.", "r²SCAN in our DFT code: both charges' relaxations, the points of both curves, and the searches for lower electronic states (144 atoms): 1,538 s on 32 vCPUs (AMD EPYC 9755).", "r²SCAN relaxation of the perfect supercell, and band edges in the primitive cell, in our DFT code (144 atoms): 20 s on 32 vCPUs (AMD EPYC)."]}